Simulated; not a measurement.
{"formula": "Ba5Pt", "space_group": "Pmma", "property": "relaxed structure and formation energy", "method": {"name": "r²SCAN", "program": "our DFT code", "known_error": "On alloys and other crystals with few anions or none in our tests, it missed measured formation enthalpies by 0.05 eV per atom and volumes by 1.5% on average. Its competing phases and elements may have used any of our builds. Put on one zero, their energies agreed within 0.13 meV per atom in nine of ten, but about one magnetic run in fifty ended in another state."}, "notes": ["The values with spin–orbit coupling rest on a further run, with no atom moved and the spins started along c. All the others leave it out. In our tests on six compounds, our DFT code and VASP differed by 0.01 eV per atom on average in the coupling's effect on the formation energy.", "The hull is built from a list of measured and predicted phases of these elements, in the same method. Most of those were relaxed by a learned potential and then loosely by DFT, which in a few left the potential's cell as it was.", "In our tests the cohesive energies of 22 transition metals missed by 0.4 eV per atom on average, and a compound carries its elements' errors in proportion.", "The states at the Fermi level are averaged over about 0.1 eV.", "A label such as Ba1 counts that element's sites, in the structure's order.", "The formation energy is relative to bcc Ba and fcc Pt.", "Our list of phases has no other structure of this formula, so none was compared.", "r²SCAN can give a metal moments that are too large, or that the real one lacks, and can choose the wrong order."], "caution": "Some of these results are doubtful; see the notes after them.", "values": {"formation_energy_eV_per_atom": -0.311, "energy_above_hull_meV_per_atom": 75, "cohesive_energy_eV_per_atom": 2.96, "band_gap_eV": 0.0, "states_at_fermi_level_per_eV_per_atom": 0.91, "unenhanced_sommerfeld_coefficient_mJ_per_K2_per_mol_of_atoms": 2.14, "density_g_per_cm3": 4.72, "volume_Å3_per_atom": 51.69, "magnetic_order": "ferromagnetic", "kind_of_order_is_decided_in_this_method": false, "net_moment_μB_per_formula_unit": 0.48, "formation_energy_with_spin_orbit_eV_per_atom": -0.292, "band_gap_with_spin_orbit_eV": 0.0, "states_at_fermi_level_with_spin_orbit_per_eV_per_atom": 0.92, "dimensions_of_bonding": 3, "is_polar": false, "nearest_neighbours_Å": {"Ba–Pt": 3.18, "Ba–Ba": 3.87}, "neighbours": {"Ba1": "2 Pt at 3.57 Å and 12 Ba at 3.87 to 5.17 Å", "Ba2": "14 Ba at 4.44 to 5.17 Å and 1 Pt at 4.90 Å", "Ba3": "2 Pt at 3.18 Å (94° apart) and 8 Ba (4 at 3.87, 2 at 4.18 and 2 at 4.44 Å)", "Ba4": "2 Pt at 3.40 Å (86° apart) and 11 Ba at 3.98 to 4.84 Å", "Pt": "8 Ba (2 at 3.18, 4 at 3.40 and 2 at 3.57 Å)"}, "energy_above_that_mixture_meV_per_atom": 75}, "structure": {"cell": {"a": 12.302, "b": 4.641, "c": 10.864}, "sites": [["Ba", "2a", 0, 0, 0], ["Ba", "2e", 0.25, 0, 0.3827], ["Ba", "2f", 0.25, 0.5, 0.0345], ["Ba", "4j", 0.0884, 0.5, 0.6959], ["Pt", "2e", 0.25, 0, 0.8339]], "relaxed_in": "r²SCAN", "before_relaxation": {"source": "a calculated one from the Alexandria database", "space_group": "Pmma", "cell": {"a": 12.365, "b": 4.661, "c": 10.727}, "sites": [["Ba", "2a", 0, 0, 0], ["Ba", "2e", 0.25, 0, 0.3842], ["Ba", "2f", 0.25, 0.5, 0.041], ["Ba", "4j", 0.0877, 0.5, 0.6946], ["Pt", "2e", 0.25, 0, 0.8319]]}}, "notes_on_the_results": {"notes": ["DFT reaches this structure both by itself and after a learned potential has taken the relaxation's first steps. No distortion of lower symmetry was looked for, except any that an order of spins or orbitals brings, so the crystal may be unstable against one.", "The magnetic order is undecided, since the lowest states are too close to rank with confidence."]}, "run_times": {"relaxation_and_ground_state": ["The learned potential PET-MAD, first guess at the structure, which DFT may not use (12 atoms): 11 s on 4 vCPUs (AMD EPYC).", "Our DFT code, r²SCAN single point, 3 runs (12 atoms): from 22 s (72 k-points, light settings) to 61 s (16 k-points, spin-polarised) on 4 vCPUs (Intel Xeon), summing to 2.3 min.", "Our DFT code, r²SCAN single point, 13 runs (spin-polarised, light settings): from 20 s (12 atoms, 72 k-points) to 9.4 min (48 atoms, 16 k-points) on 16 vCPUs, summing to 26 min.", "Our DFT code, r²SCAN relaxation, 8 runs: from 16 s (12 atoms, 72 k-points, 5 steps) to 4.4 min (12 atoms, 144 k-points, spin-polarised, 4 steps) on 16 vCPUs (Intel Xeon), summing to 14 min.", "Our DFT code, r²SCAN relaxation (12 atoms, 144 k-points, spin-polarised, 6 steps): 38 min on 16 vCPUs (Intel Xeon).", "Our DFT code, r²SCAN single point with band energies (12 atoms, 144 k-points, bands at 102 k-points, spin-polarised): 81 s on 16 vCPUs (Intel Xeon).", "Our DFT code, r²SCAN single point with density of states (12 atoms, 32 k-points, 256-point k-mesh for the density of states, spin-polarised): 31 s on 16 vCPUs (AMD EPYC).", "Our DFT code, r²SCAN+SOC single point with density of states (12 atoms, 32 k-points, 256-point k-mesh for the density of states): 4.1 min on 16 vCPUs (Intel Xeon).", "Together these used 23 vCPU-hours."]}}